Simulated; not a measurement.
{"formula": "Ni2HfSn", "space_group": "Fm-3m", "property": "phonon-limited electrical resistivity", "method": {"name": "Harmonic phonons and their coupling to the electrons by linear response in r²SCAN, without spin–orbit coupling, and then the Boltzmann equation, whose result our own script scales to the converged plasma energy", "program": "dft", "known_error": "In our tests it gave 0.35 to 1.6 times the measured resistivities of 37 compounds, and typically 0.85 times."}, "notes": ["The mesh of phonons stands for a supercell 13 Å wide. The electrons' smearing of 0.4 eV, with which the phonons were calculated, can hide a weak charge-density wave. For the sums over the Fermi surface, the phonons and their coupling were interpolated onto a much denser mesh.", "The wire is a square one along an edge of the cubic cell, whose walls scatter every electron diffusely. Wires in other directions may differ: in our two tests on cubic metals, they gave up to 7% more in NiAl, and about twice as much in ReO₃.", "In our tests on 20 superconductors, λ in r²SCAN was typically 1.5 times the value inferred from experiment.", "The remaining notes are on the crystal's structure and ground state.", "A real form can lie above another if it is made at high pressure or temperature. DFT can also misrank two forms, as r²SCAN puts rutile above anatase, and hcp Co above bcc."], "caution": "Some of these results are doubtful; see the notes after them.", "structure": {"cell": {"a": 6.227}, "sites": [["Ni", "8c", 0.25, 0.25, 0.25], ["Hf", "4a", 0, 0, 0], ["Sn", "4b", 0.5, 0.5, 0.5]], "relaxed_in": "r²SCAN", "starting_structure": "a measured one from the Crystallography Open Database"}, "values": {"resistivity_300K_microohm_cm": 38, "resistivity_rise_300K_percent_per_K": 0.35, "resistivity_77K_microohm_cm": 7.7, "resistivity_of_8nm_wire_along_best_of_three_axes_300K_microohm_cm": 51, "current_weighted_mean_free_path_300K_nm": 4.1, "drude_lifetime_300K_fs": 7.6, "electronic_thermal_conductivity_by_wiedemann_franz_300K_W_per_m_K": 20, "plasma_energy_eV": 4.1, "root_mean_square_fermi_speed_1e6_m_per_s": 0.47, "states_of_both_spins_at_fermi_level_per_eV_per_atom": 0.45, "electron_phonon_coupling_lambda": 0.52, "transport_electron_phonon_coupling": 0.56, "phonon_energy_below_which_half_of_the_transport_coupling_lies_meV": 9.4, "phonon_energy_below_which_half_of_the_resistivity_at_77K_lies_meV": 8.7}, "ground_state": {"method": "r²SCAN", "program": "dft", "energy_above_hull_meV_per_atom": 71, "magnetic_order": "none"}, "notes_on_the_results": {"notes": ["In μΩ cm, the resistivity is 1207 times the transport coupling, λ_tr, over the square of the plasma energy in eV, times 0.98 for how fully 300 K excites the phonons, and times 0.96 for the rest: the current favours the states that scatter least, and the bands change within kT of the Fermi level. The rise with temperature and the value at 77 K are by Ziman's formula, which at 77 K lay 10 to 80% above the full Boltzmann equation in our tests.", "The mean free path isn't scaled to the converged plasma energy, and its convergence with the mesh for the Fermi surface wasn't checked. With an eighth of the points on the mesh for the Fermi surface, the resistivity comes out within 1%, and the wire's differs by under 1%. The full mesh's density of states is within 3% of the converged one. The phonons' own mesh wasn't refined. The phonons were calculated directly at none of the wavevectors that would double the primitive cell, so an instability there could be missed.", "The remaining notes are on the crystal's structure and ground state.", "Another structure of this formula, one from OQMD in space group P6_3/mmc, lies 25 meV per atom below the crystal."]}, "run_times": {"this_property": ["r²SCAN single point (4 atoms, 5×5×5 k-mesh): 4 s on 4 vCPUs (AMD EPYC).", "r²SCAN relaxation, 2 runs (4 atoms, 2 steps): 6 s (9×9×9 k-mesh) and 11 s (15×15×15 k-mesh) on 4 vCPUs (AMD EPYC).", "r²SCAN DFPT electron–phonon coupling with its ground state, Boltzmann resistivity and Eliashberg equations (4 atoms, 9×9×9 k-mesh, 3×3×3 q-mesh, 22×22×22 fine k- and q-mesh): 6.7 min on 16 vCPUs (AMD EPYC).", "Together these used 1.8 vCPU-hours."]}}